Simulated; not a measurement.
{"formula": "Cu6PS5Br", "space_group": "R3c", "property": "spin–orbit splittings at the band edges", "method": {"name": "r²SCAN with spin–orbit coupling", "program": "dft", "known_error": "In our tests on 11 semiconductors with no atom heavier than tellurium, r²SCAN's split-off energies were typically 5% under the measured ones (in Carrier and Wei, arXiv:cond-mat/0403409), while its gaps are usually too narrow, and its spin splittings have had only one test against measurement (Sakano et al., arXiv:1205.3005)."}, "notes": ["The bands, and so the gap, were made self-consistent with spin–orbit coupling, with no atom moved.", "The remaining notes are on the crystal's structure and ground state.", "A measured crystal that otherwise matches it is reported with a distortion to a lower symmetry, which the calculated one lacks.", "r²SCAN binds monovalent Cu in halides too weakly against divalent Cu and the metal, by 0.3 to 0.5 eV for each Cu atom in our tests against measurement. So it makes the real CuCl, CuBr and CuI unstable, and halides with less Cu too stable.", "r²SCAN puts Cu's and Ag's filled d levels too high, so such a compound's gap is typically 0.6 to 1.1 eV too narrow, and can close."], "structure": {"cell": {"a": 6.803, "c": 33.612}, "sites": [["Cu", "18b", 0.0166, 0.3955, 0], ["Cu", "18b", 0.1651, 0.3654, 0.0743], ["P", "6a", 0, 0, 0.2458], ["S", "6a", 0, 0, 0.1843], ["S", "6a", 0, 0, 0.3666], ["S", "18b", 0.0054, 0.4864, 0.9337], ["Br", "6a", 0, 0, 0.4956]], "relaxed_in": "r²SCAN", "starting_structure": "a measured one from the Crystallography Open Database"}, "values": {"r²SCAN_gap_without_the_coupling_eV": 1.09, "r²SCAN_gap_with_the_coupling_eV": 1.08, "valence_top_at": "Γ", "conduction_bottom_at": "Γ", "valence_spin_splitting_meV": 0, "valence_spin_splitting_coefficient_α_eV_Å": "under 0.05", "conduction_spin_splitting_meV": 0, "conduction_spin_splitting_coefficient_α_eV_Å": "under 0.05"}, "measured": ["Measured on Cu6PS5Br (F-43m): band gap 2.2 eV (powder, UV-vis-NIR diffuse reflectance)."], "ground_state": {"method": "r²SCAN", "program": "dft", "energy_above_hull_meV_per_atom": 13, "magnetic_order": "none"}, "notes_on_the_results": {"notes": ["Without the coupling, neither edge is a threefold level that lies clear of the other bands, so no split-off energy is given.", "Spins at the valence edge: the band's two branches lie within 1 meV of each other. Near Γ they have no splitting that is linear in k, or one with a coefficient under 0.05 eV Å.", "Spins at the conduction edge: the band's two branches lie within 1 meV of each other. Near Γ they have no splitting that is linear in k, or one with a coefficient under 0.05 eV Å.", "The remaining notes are on the crystal's structure and ground state.", "The crystal's relaxation began in space group Cc with 26 atoms in the primitive cell, and ended within 0.03 Å of the higher symmetry of space group R3c."]}, "run_times": {"this_property": ["r²SCAN+SOC single point with band energies (26 atoms, 24 k-points, with a search for the band edges): 27 min on 16 vCPUs (Intel Xeon)."]}}